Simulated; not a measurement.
{"formula": "CoNi2Be3", "space_group": "Cmmm", "property": "relaxed structure and formation energy", "method": {"name": "r²SCAN", "program": "dft", "known_error": "On alloys and other crystals with few anions or none in our tests, it missed measured formation enthalpies by 0.05 eV per atom and volumes by 1.5% on average. Its competing phases and elements may have used any of our builds. Put on one zero, their energies agreed within 0.13 meV per atom in nine of ten, but about one magnetic run in fifty ended in another state."}, "notes": ["A learned potential took the relaxation's first steps, and DFT finished it. No distortion of lower symmetry was looked for, except any that an order of spins or orbitals brings, so the crystal may be unstable against one.", "The hull is built from a list of measured and predicted phases of these elements, in the same method. Most of those were relaxed by a learned potential and then loosely by DFT, which in a few left the potential's cell as it was.", "In our tests the cohesive energies of 22 transition metals missed by 0.4 eV per atom on average, and a compound carries its elements' errors in proportion.", "The states at the Fermi level are averaged over about 0.1 eV.", "A label such as Ni1 counts that element's sites, in the structure's order.", "The formation energy is relative to ferromagnetic fcc Co (lower in r²SCAN than its usual form), ferromagnetic fcc Ni and hcp Be.", "r²SCAN puts the magnetic metals Cr, Fe and Co too low in energy beside many of their compounds, so one that has been made can seem unstable, most of all where that element is among its competing phases. In our tests, the formation energies of CoSb, Co₂P, Zr₂Co, HfCo₂, FeGe, FeSi and Cr₃Si lay about 0.1 to 0.2 eV per atom above measured ones, but those of Pt's alloys with Cr or Fe (CrPt₃, FePt, FePt₃ and Fe₃Pt) lay about as far below."], "values": {"formation_energy_eV_per_atom": -0.405, "energy_above_hull_meV_per_atom": 0, "cohesive_energy_eV_per_atom": 4.64, "band_gap_eV": 0.0, "states_at_fermi_level_per_eV_per_atom": 0.22, "unenhanced_sommerfeld_coefficient_mJ_per_K2_per_mol_of_atoms": 0.53, "density_g_per_cm3": 6.56, "volume_Å3_per_atom": 8.57, "magnetic_order": "none", "dimensions_of_bonding": 3, "is_polar": false, "nearest_neighbours_Å": {"Co–Be": 2.2, "Ni–Be": 2.22}, "neighbours": {"Co": "8 Be (4 at 2.20 and 4 at 2.21 Å), 4 Ni (2 at 2.57 and 2 at 2.58 Å) and 2 Co at 2.60 Å", "Ni1": "8 Be (4 at 2.22 and 4 at 2.23 Å), 4 Co at 2.57 Å and 2 Ni at 2.58 Å", "Ni2": "8 Be (4 at 2.25 and 4 at 2.28 Å) and 6 Ni (4 at 2.57 and 2 at 2.58 Å)", "Ni3": "8 Be (2 at 2.24, 2 at 2.25 and 4 at 2.26 Å), 4 Ni (2 at 2.57 and 2 at 2.59 Å) and 2 Co at 2.58 Å", "Be1": "2 Co at 2.20 Å, 6 Ni (2 at 2.22, 2 at 2.24 and 2 at 2.25 Å) and 6 Be (1 at 2.52, 4 at 2.60 and 1 at 2.64 Å)", "Be2": "3 Co (1 at 2.20 and 2 at 2.21 Å), 5 Ni at 2.23 to 2.28 Å and 6 Be at 2.50 to 2.66 Å"}, "lowest_mixture_of_other_formulas": [{"formula": "CoNi3Be4", "space_group": "Im-3m", "share_of_atoms": 0.667, "formation_energy_eV_per_atom": -0.43, "structure_is_from": "our own calculations"}, {"formula": "CoNiBe2", "space_group": "Fm-3m", "share_of_atoms": 0.333, "formation_energy_eV_per_atom": -0.354, "structure_is_from": "the Materials Project"}], "energy_above_that_mixture_meV_per_atom": 0}, "structure": {"cell": {"a": 3.648, "b": 10.942, "c": 5.156}, "sites": [["Co", "4i", 0, 0.3348, 0], ["Ni", "2a", 0, 0, 0], ["Ni", "2d", 0, 0, 0.5], ["Ni", "4j", 0, 0.3343, 0.5], ["Be", "4l", 0, 0.5, 0.2442], ["Be", "8n", 0, 0.1687, 0.2421]], "relaxed_in": "r²SCAN", "before_relaxation": {"source": "a guess, made by putting other elements into another crystal's structure, and relaxing or resizing it with learned potentials", "space_group": "Cmmm", "cell": {"a": 3.648, "b": 10.94, "c": 5.158}, "sites": [["Co", "4i", 0, 0.335, 0], ["Ni", "2a", 0, 0, 0], ["Ni", "2d", 0, 0, 0.5], ["Ni", "4j", 0, 0.3342, 0.5], ["Be", "4l", 0, 0.5, 0.244], ["Be", "8n", 0, 0.1689, 0.2415]]}}, "notes_on_the_results": {"notes": ["Another structure of this formula, one from OQMD in space group P4/mmm, lies 10 meV per atom above the crystal.", "The relaxed crystal is itself among the listed phases, one built by analogy with a form of CoNi₂Pt₃.", "No lower state came from starting with parallel or opposed spins."]}, "run_times": {"relaxation_and_ground_state": ["The learned potential PET-OMat, first guess at the structure, which DFT may not use (12 atoms): 8 s on 4 vCPUs (Intel Xeon).", "r²SCAN single point, 8 runs (12 atoms): from 11 s (320 k-points, light settings) to 29 s (320 k-points, spin-polarised, light settings) on 4 vCPUs (Intel Xeon), summing to 2.5 min.", "r²SCAN single point, 4 runs (24 atoms, spin-polarised, light settings): from 13 s (160 k-points) to 22 s (192 k-points) on 16 vCPUs (Intel Xeon), summing to 73 s.", "r²SCAN relaxation (12 atoms, 420 k-points, 7 steps): 16 s on 16 vCPUs (Intel Xeon).", "r²SCAN single point with band energies (12 atoms, 432 k-points, bands at 351 k-points): 12 s on 16 vCPUs (Intel Xeon).", "Together these used 38 vCPU-minutes."]}}